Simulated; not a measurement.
{"formula": "SrRhPdSb2", "space_group": "P4/nmm", "property": "plasma frequency and Fermi velocity", "method": {"name": "r²SCAN", "program": "The DFT code and BoltzTraP2 26.3.1", "known_error": "In our tests on 28 metals, its plasma frequencies missed the measured ones by 13% in the median and were mostly too high, most of all in the magnets Fe and FeSn, at 1.7 and 2.6 times the measured."}, "notes": ["BoltzTraP2 interpolated the bands from 795 irreducible k-points. The sums over the Fermi surface are at 300 K, without spin–orbit coupling. The plasma frequency is Drude's, unscreened. All electrons are taken to have one mean free path λ, which isn't calculated. Correlations that make electrons heavier are left out.", "These are the figures of the magnetic order that is given, and can change much with that order.", "The remaining notes are on the crystal's structure and ground state.", "The magnetic orders were compared without spin–orbit coupling, which is strong on Rh, and can change which is lowest."], "caution": "The crystal's structure or ground state is in some doubt; see the notes after the results.", "structure": {"origin_choice": 2, "cell": {"a": 4.578, "c": 10.896}, "sites": [["Sr", "2c", 0.25, 0.25, 0.2442], ["Rh", "2a", 0.75, 0.25, 0], ["Pd", "2c", 0.25, 0.25, 0.6356], ["Sb", "2b", 0.75, 0.25, 0.5], ["Sb", "2c", 0.25, 0.25, 0.8784]], "relaxed_in": "r²SCAN", "starting_structure": "a calculated one from the Open Quantum Materials Database"}, "values": {"plasma_frequency_eV": 3.94, "rms_fermi_velocity_1e5_m_per_s": 5.16, "resistivity_times_mean_free_path_1e-16_ohm_m2": 17.7, "lowest_plasma_frequency_eV": 1.24, "highest_plasma_frequency_eV": 4.74, "resistivity_times_mean_free_path_along_best_axis_1e-16_ohm_m2": 12.2, "resistivity_times_mean_free_path_along_worst_axis_1e-16_ohm_m2": 191}, "ground_state": {"method": "r²SCAN", "program": "dft", "energy_above_hull_meV_per_atom": 32, "magnetic_order": "antiferromagnetic", "kind_of_order_is_decided_in_this_method": false}, "notes_on_the_results": {"notes": ["The plasma frequency is 4.74 eV in the ab plane and 1.24 along c, with a root mean square of 3.94. On their own k-mesh, these sums have 0.51 states per eV and atom at the Fermi level.", "The resistivity times λ is 12.2 × 10⁻¹⁶ Ω m² in the ab plane and 191 along c, with a harmonic mean of 17.7.", "The remaining notes are on the crystal's structure and ground state.", "The crystal lies 32 meV per atom above another structure of this formula, one from OQMD in space group P4/nmm too but with its atoms arranged differently.", "The magnetic order is undecided, since the lowest states are too close to rank with confidence. Only some starts reach its moments, and DFT often gives such a metal moments that the real one lacks, so this one's may not be real."]}, "run_times": {"this_property": ["r²SCAN single point with band energies, 11 runs (20 atoms, 256 k-points, spin-polarised): from 35 s (bands at 30 k-points) to 4.7 min (bands at 320 k-points) on 16 vCPUs, summing to 24 min.", "BoltzTraP2, band interpolation and Boltzmann transport, 5 runs (20 atoms): from 5 s (22 bands, 30 irreducible k-points) to 12 s (24 bands, 795 irreducible k-points) on 4 vCPUs (AMD EPYC), summing to 45 s.", "Together these used 6.6 vCPU-hours."]}}